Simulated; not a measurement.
{"material": "amorphous Ge₃₉Se₄₀Te₂₁", "family": "selector and phase-change alloys", "design": {"base": "Se", "second": "Ge", "second_percent": 39, "third": "Te", "third_percent": 21, "fourth": null, "fourth_percent": 0}, "nominal_atomic_percent": {"Ge": 39.0, "Se": 40.0, "Te": 21.0}, "method": "One cell of this glass, which learned potentials quenched from the melt and DFT then relaxed. One cell's values scatter about the glass's. The melts were cooled under a load, which was chosen to bring six trial glasses near their measured densities. So fast a quench leaves more disorder than a real glass has, and the composition may really crystallise or unmix. VASP then calculated the cells in r²SCAN+rVV10 at one k-point, without spin. A learned potential proposes how the ions follow a strain or a field, and directions in which it slides are pinned. That can leave one cell's modulus a fifth too high. The moduli are Voigt's averages, an upper bound. Neighbours are counted within 0.4 Å of the sum of their covalent radii but not across four-membered rings, and their means are over the atoms. The mean bond length averages each kind of bond's median. The formation energy is from the elements' crystals and molecules, with no correction. The electrons' responses are plain r²SCAN's. The spectrum is of independent electrons on a finer mesh, with the empty bands raised by HSE06's shift. Tauc's line is fitted where α is 100,000 to 400,000 per cm. The index is at 1550 nm, from that spectrum alone. The index leaves out the defects' absorption, below the Tauc gap or under 0.25 eV in r²SCAN. A nearly gapless cell's index can be a fifth from the others'.", "check_against_measurements": {"summary": "Against measurements on chalcogenide films and glasses, this method's mean error, and its root-mean-square error in a change, were: density 3% low and 4% (32 cases, and 1 with no value); Young's modulus 14% low and 20% (32 cases); index 7% high and 11% (18 cases); dielectric constant κ 4% high and 24% (8 cases, and 2 with no value); Tauc gap 22% low and 29% (27 cases). Over amorphous materials of all sorts, they were 1% high and 2% for 50 bond lengths, and 1% high and 13% for 53 coordination numbers. Between like materials the Tauc gap did no better than predicting no change. There were too few cases to judge dielectric constant κ. No formation energy or thermal conductivity was compared.", "properties": {"density": {"bar": "met", "least_change_taken_as_resolved": "10%"}, "Young's modulus": {"bar": "missed, with an error in a change of 20%, against a bar of 13% and 44% for predicting no change", "least_change_taken_as_resolved": "22%"}, "refractive index": {"bar": "missed, with an error in a change of 11%, against a bar of 3.5% and 22% for predicting no change", "least_change_taken_as_resolved": "13%"}, "mean bond length": {"bar": "missed, with an error in a change of 2.7% among films, against a bar of 2% and 22% for predicting no change", "least_change_taken_as_resolved": "4%"}, "mean coordination number": {"bar": "missed, with an error in a change of 13% (15% among films), against a bar of 10% and 69% for predicting no change", "least_change_taken_as_resolved": "17%"}}, "failed": {"Tauc gap, between like materials": "an error in a change of 29%, against a bar of 9% and 24% for predicting no change"}}, "atoms_in_the_cell": {"Ge": 39, "Se": 40, "Te": 21}, "density_g_per_cm3": 4.799, "youngs_modulus_gpa": 21.554, "mean_coordination": 2.72, "mean_bond_length_angstrom": 2.489, "formation_energy_ev_per_atom": -0.1, "bulk_modulus_gpa": 17.796, "shear_modulus_gpa": 8.302, "failures": [], "structure_from_the_learned_potential": {"cubic_cell_side_angstrom": 14.401, "positions_angstrom": {"Ge": [[7.965, 5.616, 11.412], [2.324, 11.984, 0.09], [7.249, 3.947, 5.128], [6.553, 12.956, 1.604], [2.285, 6.753, 5.907], [7.798, 0.597, 6.035], [2.975, 10.804, 6.672], [4.724, 2.78, 7.193], [9.028, 6.753, 0.4], [11.559, 9.851, 14.148], [7.218, 12.935, 10.772], [2.622, 14.335, 0.876], [1.832, 6.884, 1.538], [12.735, 1.869, 9.79], [10.985, 13.524, 10.999], [2.058, 0.031, 7.787], [13.91, 11.365, 12.608], [7.036, 8.873, 9.523], [8.018, 10.03, 0.634], [1.317, 6.475, 12.415], [13.774, 8.511, 7.205], [3.93, 6.188, 0.464], [10.442, 3.885, 10.557], [0.728, 5.577, 8.924], [0.61, 13.928, 10.079], [10.701, 10.296, 3.232], [10.335, 13.959, 3.961], [1.692, 8.995, 9.811], [1.597, 3.235, 8.712], [12.87, 13.561, 1.17], [13.623, 4.711, 2.765], [11.635, 6.334, 2.836], [4.972, 0.437, 12.709], [10.834, 2.795, 4.227], [4.414, 12.833, 4.356], [5.214, 5.057, 4.25], [9.859, 11.003, 8.958], [3.653, 10.094, 1.136], [8.542, 1.913, 13.026]], "Se": [[6.335, 6.62, 10.037], [11.591, 3.516, 8.496], [10.484, 1.054, 5.892], [8.103, 3.236, 10.7], [12.928, 14.252, 8.612], [1.987, 12.018, 12.189], [5.514, 9.22, 7.709], [13.959, 5.707, 10.976], [1.11, 12.603, 6.404], [1.234, 9.116, 5.805], [9.151, 8.78, 8.439], [2.663, 6.984, 8.873], [10.236, 6.196, 11.002], [13.153, 3.182, 4.58], [1.998, 9.028, 2.484], [13.779, 6.118, 7.029], [1.454, 5.557, 3.487], [1.104, 2.047, 6.763], [10.773, 11.026, 11.104], [10.141, 11.484, 1.052], [2.769, 1.196, 13.258], [3.51, 3.817, 5.392], [7.183, 1.885, 4.012], [3.872, 3.4, 9.331], [6.932, 3.56, 7.443], [0.64, 2.12, 10.608], [6.194, 2.186, 13.658], [2.981, 10.83, 9.139], [13.773, 9.327, 9.404], [7.232, 5.585, 13.675], [11.736, 9.158, 6.135], [5.42, 0.078, 10.391], [8.658, 13.838, 12.522], [0.004, 6.599, 0.019], [9.405, 8.621, 13.347], [1.859, 8.786, 12.154], [5.29, 10.99, 2.711], [14.355, 11.508, 0.76], [8.284, 12.791, 8.645], [13.074, 13.721, 12.445]], "Te": [[0.508, 0.92, 2.164], [8.194, 12.664, 4.572], [1.75, 12.556, 3.905], [4.645, 0.46, 2.477], [11.606, 11.529, 7.074], [11.656, 2.233, 12.125], [3.359, 4.919, 12.668], [14.369, 3.236, 0.669], [4.6, 0.187, 6.867], [5.187, 8.385, 14.239], [8.431, 8.08, 2.551], [5.077, 4.284, 1.792], [10.942, 5.075, 0.581], [4.74, 7.636, 4.374], [5.233, 12.465, 13.706], [10.419, 1.378, 2.055], [6.438, 10.52, 11.48], [9.591, 5.025, 4.833], [7.048, 8.262, 5.867], [12.617, 8.738, 2.072], [12.497, 12.526, 3.796]]}}, "structure_relaxed_by_dft": {"cubic_cell_side_angstrom": 14.423, "positions_angstrom": {"Ge": [[7.911, 5.669, 11.332], [2.323, 11.952, 0.278], [7.191, 3.826, 5.063], [6.612, 13.165, 1.651], [2.267, 6.974, 5.947], [7.653, 0.484, 6.125], [2.764, 11.322, 6.62], [4.652, 2.698, 7.21], [9.049, 6.677, 0.276], [11.538, 9.81, 14.158], [7.192, 12.993, 10.76], [2.588, 14.314, 0.853], [1.803, 6.907, 1.499], [12.751, 1.87, 9.937], [11.362, 13.669, 11.264], [2.167, 14.397, 8.305], [14.151, 11.35, 12.52], [7.033, 9.016, 9.492], [7.951, 9.924, 0.545], [1.31, 6.551, 12.345], [13.866, 8.695, 7.175], [3.877, 6.152, 0.434], [10.4, 3.886, 10.507], [0.77, 5.65, 8.854], [1.278, 14.154, 11.269], [10.638, 10.232, 3.229], [10.358, 13.844, 4.024], [1.899, 9.083, 9.68], [1.514, 3.265, 8.823], [12.896, 13.412, 1.174], [13.593, 4.606, 2.653], [11.579, 6.193, 2.736], [4.872, 0.401, 12.556], [10.902, 2.675, 4.245], [4.294, 12.843, 4.24], [5.139, 4.988, 4.289], [9.955, 11.118, 9.052], [3.746, 10.108, 1.194], [8.281, 2.065, 12.975]], "Se": [[6.314, 6.758, 9.979], [11.671, 3.5, 8.54], [10.616, 0.944, 5.9], [8.022, 3.31, 10.587], [12.681, 14.11, 9.104], [2.225, 11.912, 12.249], [5.586, 9.361, 7.602], [13.962, 6.017, 10.853], [0.885, 12.762, 7.068], [1.264, 9.352, 5.772], [9.233, 8.873, 8.596], [2.769, 7.016, 8.708], [10.197, 6.202, 10.941], [13.2, 3.188, 4.585], [2.096, 9.026, 2.54], [13.897, 6.272, 6.934], [1.279, 5.614, 3.423], [0.947, 1.838, 7.084], [11.058, 11.122, 11.118], [10.048, 11.408, 1.035], [2.594, 1.13, 13.066], [3.392, 3.848, 5.51], [7.205, 1.713, 4.007], [3.817, 3.275, 9.39], [6.866, 3.542, 7.397], [0.458, 2.527, 10.829], [5.848, 2.342, 13.39], [3.378, 10.773, 9.066], [14.008, 9.55, 9.356], [7.22, 5.52, 13.599], [11.766, 9.285, 6.208], [5.281, 14.363, 10.244], [8.488, 14.058, 12.473], [0.013, 6.761, 14.346], [9.399, 8.567, 13.249], [2.066, 8.785, 12.026], [5.491, 11.022, 2.643], [14.383, 11.311, 0.643], [8.333, 12.852, 8.673], [13.586, 13.848, 12.709]], "Te": [[0.482, 0.683, 2.24], [8.138, 12.6, 4.63], [1.788, 12.369, 3.462], [4.621, 0.576, 2.437], [11.622, 11.672, 7.113], [11.52, 2.341, 12.229], [3.308, 4.922, 12.628], [14.222, 2.973, 0.655], [4.633, 0.142, 6.673], [5.145, 8.36, 14.249], [8.402, 7.946, 2.448], [5.055, 4.258, 1.786], [10.959, 4.995, 0.436], [4.878, 7.608, 4.454], [5.29, 12.57, 13.771], [10.499, 1.212, 2.084], [6.476, 10.57, 11.528], [9.539, 4.898, 4.727], [7.199, 8.192, 5.907], [12.558, 8.648, 2.078], [12.533, 12.362, 3.779]]}}, "run_times": ["melt and quench on a learned NEP in LAMMPS, and an anneal on PET-MAD-S 1.6, 6 runs (100 atoms): 1,011 to 1,357 s each on 4 vCPUs (AMD EPYC, Intel Xeon).", "r²SCAN+rVV10 relaxation in VASP, 6 runs (100 atoms): 500 to 824 s each on 16 vCPUs (AMD EPYC, Intel Xeon).", "r²SCAN response to a field in VASP, 4 runs (100 atoms): 1,568 to 3,337 s each on 16 vCPUs (AMD EPYC, Intel Xeon).", "r²SCAN+rVV10 force constants in VASP, 4 runs (100 atoms): 409 to 766 s each on 16 vCPUs (AMD EPYC, Intel Xeon).", "r²SCAN+rVV10 elastic constants in VASP, 6 runs (100 atoms): 538 to 846 s each on 16 vCPUs (AMD EPYC, Intel Xeon).", "HSE06 levels in VASP, 4 runs (100 atoms): 243 to 286 s each on 16 vCPUs (AMD EPYC).", "r²SCAN optical spectrum in VASP, 4 runs (100 atoms): 351 to 716 s each on 16 vCPUs (AMD EPYC, Intel Xeon)."]}